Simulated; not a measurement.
{"title": "On bare α-Al₂O₃(0001), Hacac hands one acac to one Al atom, while the rest of it bonds to an O atom", "sort": "barrier of a ligand's transfer to an oxide", "process": "A model of a step in thermal atomic layer etching. Materials and reagents are varied systematically, so this pair needn't be a known or workable etch.", "equation": "O* + Hacac → O–H* + acac*", "notation": "A star marks what is bound to the surface. Each gas is the one written molecule, though some would condense or form dimers, as those of Al and Ga do strongly. acac is acetylacetonate.", "surface": "bare α-Al₂O₃(0001). The reacting atom is one of the top Al atoms, chosen for its low coordination. It starts with 3 O as neighbours. Only paths that hand the ligand to that atom were searched.", "series": [{"series": "On oxides, Hacac hands one acac to a metal atom, while the rest of it bonds to an O atom", "what_changes": "the surface", "here": "bare α-Al₂O₃(0001)"}, {"series": "On bare α-Al₂O₃(0001), HL hands one L to one Al atom, while the rest of it bonds to an O atom", "what_changes": "the ligand L", "here": "acac"}], "method": {"slab": "The slab was cut from the bulk crystal, with 4 Al–O₃–Al layers, of which the lowest is held. Its back is bare and relaxed. For this record DFT relaxed all but the 35 held atoms of the slab's 140 (Al₅₆O₈₄), in a periodic cell of 12.58 by 12.58 Å at 120° (1.37 nm²) that is 27.5 Å high.", "dft": "Plane-wave PAW DFT, with a cutoff of 540 eV (around which the plane waves fade out), the Γ point alone, Gaussian smearing of 0.02 eV and a dipole correction. Each gas is one molecule in a box, at the same cutoff. Structures were converged on r²SCAN+rVV10's own forces, to 0.03 eV/Å unless a doubt says otherwise, by our optimiser, in which a learned potential only chooses the next point. Each energy is then a single point with a search for lower electronic states, magnetic ones included. The values in HSE06-D3(BJ), rev-vdW-DF2, RPBE and ωB97M-V are such single points on r²SCAN+rVV10's structures, and not those methods' own minima or saddles. RPBE has no dispersion term, so can put a state that dispersion binds, as it does a large adsorbed molecule, far too high.", "search": "Paths were searched with the potential PET-MAD (PET-MAD-S 1.6, learned from r²SCAN without spin), with D3(BJ) added. From 16 choices of reacting atoms it relaxed 224 poses with the bonds half made, tried to climb from 36 of them to saddles, and drove the bonds from 20 other starts, and found 17 paths, repeats included. The choices were of these sorts: H goes to a bridging O of the same Al atom; H goes to a bridging O that isn't bonded to that Al atom. One of the lowest paths was then tried in DFT. A lower path, or another reaction altogether, may exist. Any barrier between the gas and the path's start wasn't searched for in DFT."}, "known_errors": ["This sort of step hasn't been checked against measurements on surfaces.", "A search with twice the effort and another seed led DFT to a highest saddle or a product over 0.1 eV lower in 8 of 28 repeated cases (by up to 1.19 eV), and to another sort of outcome in 3. On bare oxides alone, it found a lower one in 4 of 7. A finer k-mesh changed 14 cases' energies by 0.003 eV on average (0.4% of their mean size), and by at most 0.01.", "Molecules and crystals passed our check of the changes between like cases, against measured or tabulated enthalpies, which include the vibrations that these energies lack. r²SCAN+rVV10's mean errors, with their shares of the enthalpies' mean size, were 0.17 eV (5%) for 19 sublimations of halides, 0.10 eV (9%) for 13 gaseous dimers and adducts, 0.31 eV (33%) for 9 gas reactions that each exchange two to four F for Cl (half of it from InF₃ alone) and 0.33 eV (35%) for 4 reactions that form gaseous acetylacetonates. In the first two groups its values mostly lie above the enthalpies. On r²SCAN+rVV10's structures the four shares were 4, 8, 50 and 52% in HSE06-D3(BJ); 11, 10, 39 and 46% in rev-vdW-DF2; 43, 42, 41 and 53% in RPBE; 4, 5, 35 and 24% in ωB97M-V.", "Energies are electronic ones, extrapolated to no smearing, with no zero-point, thermal or entropy terms and no spin–orbit coupling. They hold for this slab and coverage, and the slab's size wasn't varied for this case."], "reacting_bonds": {"site_and_mechanism": "H goes to a bridging O of the same Al atom", "bonds_to_form": ["O142–Al139", "H141–O126"], "bonds_to_break": ["H141–O148"], "bonds_free_to_break_or_stay": ["O126–Al139"]}, "outcome": "No barrier was found along this path. DFT followed it downhill to the reacted state. It starts 0.28 eV below the reactants apart, with the gas's nearest atom 3.1 Å from one of the surface's. The gas can also stay whole, as the adsorbed complex, and the barrier from that is unknown.", "values": [{"quantity": "barrier from the path's start to its end", "definition": "No saddle was found, in r²SCAN+rVV10. The other methods didn't test that.", "eV": {"r²SCAN+rVV10": 0.0}}, {"quantity": "adsorption energy", "definition": "The energy of the adsorbed complex less that of the reactants apart. It's negative where the gas binds, before it reacts. Only places near the reacting sites were searched.", "eV": {"r²SCAN+rVV10": -2.11, "HSE06-D3(BJ)": -2.15, "rev-vdW-DF2": -1.85, "RPBE": -0.61, "ωB97M-V": -2.16}, "agreement": "The slab's 4 methods with dispersion agree on the sign, and span 0.31 eV, or 15% of r²SCAN+rVV10's value. RPBE, without dispersion, has the same sign as r²SCAN+rVV10."}, {"quantity": "reaction energy", "definition": "The energy of the path's end less that of the reactants apart. It's negative where the step releases energy. The product is the minimum in which this path ends, and may not be the lowest.", "eV": {"r²SCAN+rVV10": -3.13, "HSE06-D3(BJ)": -3.12, "rev-vdW-DF2": -2.83, "RPBE": -1.67, "ωB97M-V": -3.15}, "agreement": "The slab's 4 methods with dispersion agree on the sign, and span 0.32 eV, or 10% of r²SCAN+rVV10's value. RPBE, without dispersion, has the same sign as r²SCAN+rVV10."}, {"quantity": "reaction energy once the surface has settled", "definition": "The same equation's energy, with the surface after in the lowest form that a separate search found for the ligand on that atom. It was relaxed by DFT, at a cutoff of 570 eV throughout, and no path to it was calculated. This record's doubts don't cover that form. The surface's own O may have changed sites or bonds in it.", "eV": {"r²SCAN+rVV10": -3.4, "rev-vdW-DF2": -3.04, "RPBE": -1.83, "HSE06-D3(BJ)": -3.41, "ωB97M-V": -3.42}, "agreement": "The slab's 4 methods with dispersion agree on the sign, and span 0.38 eV, or 11% of r²SCAN+rVV10's value. RPBE, without dispersion, has the same sign as r²SCAN+rVV10."}], "states": {"about": "All of these are r²SCAN+rVV10's, unless a key names another method. An atom's number is its place in the cell, and a bonded neighbour is any atom within about 1.3 times the sum of the covalent radii, which at a saddle can be a mere contact. Energies count from the surface before the step, with any arriving gas far away. Stiff vibrations are the harmonic ones above 1300 cm⁻¹, of the atoms around the reacting bonds alone. A slab's gap and edges are those of the whole thin slab at its k-points, surface states and underside included, so they aren't the material's own. Where a molecule has no bound empty level, its LUMO is a state of its box. The dipole is the whole cell's, and is positive where its positive end is on top.", "in_order": [{"state": "the surface before the step", "is": "a minimum", "lengths_Å": {"O126–Al139": 1.69}, "bonded_neighbours_Å": {"O126": "Al139 1.69, Al112 1.80, Al105 1.89", "Al139": "O126 1.69, O130 1.69, O118 1.69"}, "bader_charges_e": {"O126": -1.71, "Al139": 2.55}, "gap_eV": {"r²SCAN+rVV10": 5.37, "HSE06-D3(BJ)": 6.18}, "band_edges_from_the_vacuum_eV": {"r²SCAN+rVV10": {"highest_filled": -6.65, "lowest_empty": -1.28}, "HSE06-D3(BJ)": {"highest_filled": -7.37, "lowest_empty": -1.19}}, "dipole_e_Å": 0.01}, {"state": "the arriving gas", "is": "a molecule of C₅H₈O₂", "lengths_Å": {"H141–O148": 1.03}, "stiff_vibrations_per_cm": [1336, 1555, 1634, 2607], "bonded_neighbours_Å": {"H141": "O148 1.03", "O142": "C143 1.25", "O148": "H141 1.03, C146 1.31"}, "bader_charges_e": {"H141": 0.64, "O142": -1.2, "O148": -1.2}, "homo_lumo_gap_eV": {"r²SCAN+rVV10": 4.08, "HSE06-D3(BJ)": 4.96}}, {"state": "the adsorbed complex", "is": "a minimum off the path, the lowest that was found with the gas whole, which may lie at another site", "energy_eV": -2.11, "lengths_Å": {"H141–O148": 1.0, "O142–Al139": 1.92, "O148–Al137": 2.16}, "stiff_vibrations_per_cm": [1480, 1509, 3229], "bonded_neighbours_Å": {"Al137": "O124 1.70, O128 1.70, O116 1.71, O148 2.16", "Al139": "O130 1.71, O126 1.72, O118 1.73, O142 1.92", "H141": "O148 1.00", "O142": "C143 1.28, Al139 1.92", "O148": "H141 1.00, C146 1.35, Al137 2.16"}, "bader_charges_e": {"Al137": 2.57, "Al139": 2.58, "H141": 0.67, "O142": -1.33, "O148": -1.27, "sum over the atoms from the gas": -0.03}, "gap_eV": {"r²SCAN+rVV10": 2.63, "HSE06-D3(BJ)": 3.74}, "dipole_e_Å": 0.62, "other_bonds_since_the_reactants": "Al137–O148 formed"}, {"state": "the path's start", "is": "no minimum, but the point from which DFT's free relaxation began, as the potential's search placed it", "energy_eV": -0.28, "lengths_Å": {"O142–Al139": 3.32, "H141–O126": 3.07, "H141–O148": 1.01, "O126–Al139": 1.69}}, {"state": "the path's end", "is": "a minimum", "energy_eV": -3.13, "lengths_Å": {"O142–Al139": 1.81, "H141–O126": 0.98, "H141–O148": 2.04, "O126–Al139": 1.83}, "stiff_vibrations_per_cm": [1409, 1527, 3514], "bonded_neighbours_Å": {"O126": "H141 0.98, Al139 1.83, Al112 1.88, Al105 2.01", "Al139": "O130 1.71, O118 1.71, O142 1.81, O126 1.83", "H141": "O126 0.98", "O142": "C143 1.29, Al139 1.81", "O148": "C146 1.28, Al140 1.88"}, "bader_charges_e": {"O126": -1.54, "Al139": 2.58, "H141": 0.64, "O142": -1.38, "O148": -1.35, "sum over the atoms from the gas": -0.23}, "gap_eV": {"r²SCAN+rVV10": 3.41, "HSE06-D3(BJ)": 4.5}, "dipole_e_Å": 0.35, "other_bonds_since_the_reactants": "Al140–O148 formed"}]}, "structures": {"about": "Positions in Å of the reacting groups and the atoms that hold them, with the vacuum along +z. The minima and saddles are r²SCAN+rVV10's. The slab is periodic in its plane, so two bonded atoms may be printed a cell apart.", "the path's start": "Al105 9.88 6.73 11.48; Al112 7.20 6.21 11.76; O118 10.55 3.55 12.63; O126 8.71 5.78 12.64; O130 7.69 3.08 12.63; Al139 8.99 4.13 12.88; Al140 8.09 8.80 12.79; H141 8.57 5.74 15.71; O142 8.92 4.25 16.20; C143 8.79 4.40 17.44; C144 9.01 3.24 18.38; C145 8.43 5.66 18.01; C146 8.19 6.75 17.22; C147 7.81 8.09 17.74; O148 8.31 6.70 15.91; H149 9.11 3.57 19.41; H150 9.89 2.66 18.09; H151 8.15 2.57 18.33; H152 8.33 5.75 19.09; H153 8.51 8.84 17.39; H154 7.77 8.09 18.83; H155 6.82 8.36 17.35", "the path's end": "Al105 9.91 6.78 11.33; Al112 7.15 6.25 11.67; O118 10.50 3.58 12.64; O126 8.72 5.80 12.62; O130 7.71 3.11 12.62; Al139 8.98 4.09 13.23; Al140 8.10 8.74 13.13; H141 8.85 6.36 13.41; O142 8.68 4.71 14.90; C143 7.56 4.85 15.51; C144 6.81 3.59 15.81; C145 6.97 6.07 15.87; C146 7.21 7.39 15.44; C147 6.18 8.43 15.75; O148 8.21 7.78 14.74; H149 6.02 3.73 16.55; H150 7.49 2.81 16.12; H151 6.35 3.28 14.86; H152 6.07 5.97 16.46; H153 6.67 9.35 16.06; H154 5.45 8.12 16.49; H155 5.66 8.65 14.80"}, "run_times": ["search for a molecule's low forms with the learned potential OrbMol-v2 (15 atoms): 105 s on 8 vCPUs (AMD EPYC).", "search for the step's paths with the learned potential PET-MAD and D3(BJ) (155 atoms): 2,775 s on 16 vCPUs (Intel Xeon).", "r²SCAN+rVV10 relaxation, with the learned potential PET-MAD choosing the steps, 10 runs (140 to 155 atoms): 36 to 223 s each on 16 vCPUs (AMD EPYC, Intel Xeon, Intel Xeon 6975P-C).", "r²SCAN+rVV10 single point, with a search for lower electronic states, 12 runs (140 to 155 atoms): 47 to 124 s each on 16 vCPUs (AMD EPYC, AMD EPYC 9755, Intel Xeon).", "r²SCAN+rVV10 relaxation of a molecule in the DFT code, with the learned potential PET-MAD choosing the steps (15 atoms): 26 s on 8 vCPUs (AMD EPYC).", "r²SCAN+rVV10 single point of a molecule in the DFT code, with a search for lower electronic states, 2 runs (15 atoms): 35 to 48 s each on 8 vCPUs (AMD EPYC).", "r²SCAN+rVV10 search for saddles and their ends in the DFT code, with the learned potential PET-MAD choosing the steps (155 atoms): 307 s on 16 vCPUs (AMD EPYC).", "rev-vdW-DF2 single point of a molecule in the DFT code, with a search for lower electronic states, 2 runs (15 atoms): 24 to 30 s each on 8 vCPUs (AMD EPYC).", "RPBE single point of a molecule in the DFT code, with a search for lower electronic states, 2 runs (15 atoms): 13 to 18 s each on 8 vCPUs (AMD EPYC).", "HSE06-D3(BJ) single point of a molecule in the DFT code, with a search for lower electronic states (15 atoms): 35 s on 8 vCPUs (AMD EPYC).", "ωB97M-V single point of a molecule in the DFT code, with a search for lower electronic states (15 atoms): 82 s on 8 vCPUs (AMD EPYC).", "rev-vdW-DF2 single point, with a search for lower electronic states, 3 runs (140 to 155 atoms): 32 to 96 s each on 16 vCPUs (AMD EPYC, AMD EPYC 9755, Intel Xeon).", "RPBE single point, with a search for lower electronic states, 3 runs (140 to 155 atoms): 20 to 60 s each on 16 vCPUs (AMD EPYC, AMD EPYC 9755).", "HSE06-D3(BJ) single point, with a search for lower electronic states, 2 runs (140 atoms): 16 s each on one H200.", "ωB97M-V single point, with a search for lower electronic states, 2 runs (140 to 155 atoms): 20 to 32 s each on one H100.", "rev-vdW-DF2 single points on 2 structures in the DFT code, with a search for lower electronic states (155 atoms): 120 s on 16 vCPUs (AMD EPYC).", "RPBE single points on 2 structures in the DFT code, with a search for lower electronic states (155 atoms): 117 s on 16 vCPUs (Intel Xeon).", "HSE06-D3(BJ) single points on 2 structures in the DFT code, with a search for lower electronic states (155 atoms): 29 s on one H100.", "ωB97M-V single points on 2 structures in the DFT code, with a search for lower electronic states (155 atoms): 54 s on one H100.", "r²SCAN+rVV10 force constants by finite differences in the DFT code, 3 runs (140 to 155 atoms): 371 to 938 s each on 16 vCPUs (AMD EPYC).", "r²SCAN+rVV10 force constants by finite differences in the DFT code (15 atoms): 125 s on 8 vCPUs (AMD EPYC).", "search for low forms with the learned potential PET-MAD and D3(BJ), 4 runs (142 to 155 atoms): 1,704 to 5,005 s each on 16 vCPUs (AMD EPYC, Intel Xeon).", "search for low forms with the learned potential PET-MAD and D3(BJ) (140 atoms): 2,277 s on 32 vCPUs (Intel Xeon).", "ωB97M-V single point, with a search for lower electronic states (140 atoms): 20 s on one H200.", "HSE06-D3(BJ) single point, with a search for lower electronic states (155 atoms): 16 s on one H100.", "r²SCAN+rVV10 relaxation of a molecule in the DFT code, with the learned potential OrbMol-v2 choosing the steps (15 atoms): 28 s on 16 vCPUs (AMD EPYC).", "HSE06-D3(BJ) single point of a molecule in the DFT code, with a search for lower electronic states (15 atoms): 13 s on one H200.", "ωB97M-V single point of a molecule in the DFT code, with a search for lower electronic states (15 atoms): 21 s on one H200."]}